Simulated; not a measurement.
{"formula": "BaAg2SnSe3S", "space_group": "P1", "property": "spontaneous polarisation and its reversal", "method": {"name": "r²SCAN+rVV10, with a search for a non-polar structure from which the Berry phase could be followed, at 0 K", "program": "The DFT code, with our own scripts for that search", "known_error": "The error of these figures isn't known, since our tests against measurement counted no such run."}, "notes": ["Of three far references that were found, DFT was given only the two that a learned potential, PET-OMat, chose after relaxing each itself. No value here is the potential's.", "References were sought only in the crystal's primitive cell. An antipolar order that needs a larger cell wasn't tried, and could lie far lower, even below the crystal.", "The search can miss a real ferroelectric, as in our tests it did NaNO₂, which reverses by turning its groups.", "The values leave out spin–orbit coupling.", "The remaining notes are on the crystal's structure and ground state.", "r²SCAN+rVV10 puts Cu's and Ag's filled d levels too high, so such a compound's gap is typically 0.6 to 1.1 eV too narrow, and can close."], "caution": "Some of these results are doubtful; see the notes after them.", "structure": {"cell": {"a": 6.548, "b": 6.554, "c": 6.588, "alpha": 114.93, "beta": 111.56, "gamma": 101.66}, "sites": [["Ag", "1a", 0, 0, 0], ["Ag", "1a", 0.3433, 0.345, 0.9649], ["Ba", "1a", 0.679, 0.1716, 0.4743], ["Sn", "1a", 0.172, 0.6846, 0.4747], ["Se", "1a", 0.2008, 0.7072, 0.8784], ["Se", "1a", 0.5437, 0.6413, 0.4636], ["Se", "1a", 0.8009, 0.3023, 0.0711], ["S", "1a", 0.156, 0.0539, 0.4882]], "relaxed_in": "r²SCAN+rVV10", "starting_structure": "a calculated one from the Open Quantum Materials Database"}, "values": {"spontaneous_polarisation_μC_per_cm2": null, "switching_barrier_upper_bound_meV_per_atom": null, "polar_well_depth_upper_bound_meV_per_atom": null, "ideal_switching_field_upper_bound_MV_per_cm": null}, "ground_state": {"method": "r²SCAN+rVV10", "program": "dft", "energy_above_hull_meV_per_atom": 4, "magnetic_order": "none"}, "notes_on_the_results": {"notes": ["This run failed a check, so its figures are only in these notes, as calculated, and aren't given as values. The non-polar structure that was found is so distant that, without a firm path to it, it says little of the polar well.", "No polarisation or barrier is given. The reference is a non-polar structure halfway to the reversed crystal, but it has no gap, or one under 0.15 eV, in r²SCAN+rVV10 (whose gaps are usually too narrow). Each atom is taken straight to a nearby place of its kind in the reversed copy, so routes on which a group turns far, and most on which layers slide, aren't tried.", "Relaxed with its symmetry held, the reference has space group Immm, and came out 240 meV per atom above the crystal.", "With its own axes and origin, it has a = 5.86 Å, b = 6.042 Å and c = 11.311 Å, with Ag at 4i (0, 0, 0.2437), Ba at 2b (0, 0.5, 0.5), Sn at 2d (0.5, 0, 0.5), Se at 2c (0.5, 0.5, 0), Se at 4j (0.5, 0, 0.2726) and S at 2a (0, 0, 0).", "Another reference, in space group P-1, lies 255 meV per atom above the crystal. It gives no polarisation, since it has no gap, or one under 0.15 eV, in r²SCAN+rVV10 (whose gaps are usually too narrow).", "The search found only far references, which take a large shear, or a shift of over 1.2 Å for some atom or 0.56 Å as a root mean square. A real crystal may well not switch by so long a route."]}, "run_times": {"this_property": ["The learned potential PET-OMat, screening of polarisation-switching paths (8 atoms, 3 paths): 30 s on 4 vCPUs (AMD EPYC).", "r²SCAN+rVV10 relaxation, 6 runs (8 atoms): from 19 s (96 k-points, 8 steps) to 73 s (504 k-points, 5 steps) on 16 vCPUs, summing to 3.7 min.", "Together these used 61 vCPU-minutes."]}}